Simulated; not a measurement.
{"formula": "Ba3Pd2ScO9", "space_group": "P-3m1", "property": "plasma frequency and Fermi velocity", "method": {"name": "r²SCAN", "program": "The DFT code and BoltzTraP2 26.3.1", "known_error": "In our tests on 28 metals, its plasma frequencies missed the measured ones by 13% in the median and were mostly too high, most of all in the magnets Fe and FeSn, at 1.7 and 2.6 times the measured."}, "notes": ["BoltzTraP2 interpolated the bands from 336 irreducible k-points. The sums over the Fermi surface are at 300 K, without spin–orbit coupling. The plasma frequency is Drude's, unscreened. All electrons are taken to have one mean free path λ, which isn't calculated. Correlations that make electrons heavier are left out.", "These are the figures of the magnetic order that is given, and can change much with that order.", "The remaining notes are on the crystal's structure and ground state.", "Without a U, r²SCAN can turn an insulating oxide or halide with moments into a metal.", "r²SCAN can give a metal moments that are too large, or that the real one lacks, and can choose the wrong order."], "values": {"plasma_frequency_eV": 1.07, "rms_fermi_velocity_1e5_m_per_s": 1.01, "resistivity_times_mean_free_path_1e-16_ohm_m2": 47.3, "lowest_plasma_frequency_eV": 0.98, "highest_plasma_frequency_eV": 1.23, "resistivity_times_mean_free_path_along_best_axis_1e-16_ohm_m2": 35.5, "resistivity_times_mean_free_path_along_worst_axis_1e-16_ohm_m2": 56.7, "spin_polarisation_of_current_percent": -99}, "structure": {"cell": {"a": 5.735, "c": 7.048}, "sites": [["Ba", "1a", 0, 0, 0], ["Ba", "2d", "1/3", "2/3", 0.3257], ["Pd", "2d", "1/3", "2/3", 0.8309], ["Sc", "1b", 0, 0, 0.5], ["O", "3e", 0.5, 0, 0], ["O", "6i", 0.1711, 0.8289, 0.6714]], "relaxed_in": "r²SCAN", "starting_structure": "a calculated one from the Alexandria database"}, "ground_state": {"method": "r²SCAN", "program": "dft", "energy_above_hull_meV_per_atom": 59, "magnetic_order": "ferromagnetic", "kind_of_order_is_decided_in_this_method": false}, "notes_on_the_results": {"notes": ["The plasma frequency is 0.98 eV in the ab plane and 1.23 along c, with a root mean square of 1.07.", "The resistivity times λ is 56.7 × 10⁻¹⁶ Ω m² in the ab plane and 35.5 along c, with a harmonic mean of 47.3.", "The mean plasma frequency is 0.07 eV for the majority spin and 1.07 eV for the minority spin, which add in squares. In these sums the two spins have 0.01 and 0.57 states per eV and atom, with root-mean-square velocities of 0.63 and 1.01 × 10⁵ m/s. With one relaxation time, the current's spin polarisation is 99%, in favour of the minority spin.", "The remaining notes are on the crystal's structure and ground state.", "The ground state's Fermi level lies about 0.1 eV below a gap of about 0.4 eV, with 1 hole between them for every 15 atoms."]}, "run_times": {"this_property": ["r²SCAN single point with band energies, 5 runs (15 atoms, 525 k-points, spin-polarised): from 17 s (bands at 55 k-points) to 98 s (bands at 320 k-points) on 16 vCPUs, summing to 3.7 min.", "BoltzTraP2, band interpolation and Boltzmann transport, 3 runs (15 atoms): from 5 s (11 bands, 55 irreducible k-points) to 5 s (12 bands, 336 irreducible k-points) on 4 vCPUs (Intel Xeon), summing to 15 s.", "Together these used 60 vCPU-minutes."]}}